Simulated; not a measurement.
{"formula": "Fr2Np3O8(TeO3)2", "space_group": "P-1", "property": "effective masses", "method": {"name": "r²SCAN without spin–orbit coupling or phonons, as the bare bands' conductivity masses, averaged over each edge's carriers at 300 K", "program": "The DFT code and BoltzTraP2 26.3.1"}, "notes": ["A carrier's mass is the harmonic mean over directions.", "The distance to the next band is the least at one k-point, among the states within 0.1 eV of the edge.", "The moments are held in their order, which a real crystal may have lost at 300 K. Another order, even of nearly the same energy, can halve or double a heavy mass.", "Values are capped at 50 mₑ. A heavier mass is only rough, and the interpolation's noise can make it far too light.", "In reality an actinide's 5f bands are much changed by spin–orbit coupling and by correlation, which are left out, so the figures for any edge that is made of them are only a rough guide.", "The remaining notes are on the crystal's structure and ground state.", "Nearly all the compounds of Fr from which the hull is built are copies of like elements' compounds, so a missing competing phase is likelier than usual.", "A partly filled 5f shell has several states in r²SCAN, and a calculation can end in one that is up to 0.1 eV per atom above the lowest, with another gap and another ranking of the magnetic orders.", "The ground state's moments on neptunium are the spins alone, without the orbital moments that spin–orbit coupling brings. The real moments on neptunium, and their order, may be quite different, or they may vanish.", "r²SCAN puts the filled 5f levels of neptunium too high and the empty ones too low, so the real gap may be much wider than r²SCAN's, as it was by 1.5 to 2 eV in our tests of three dioxides.", "With spin–orbit coupling a gap in r²SCAN is usually too narrow, so it needn't be nearer the real one than the gap without.", "r²SCAN can choose the wrong magnetic order, or give one to a crystal that really has none."], "caution": "Some of these results are doubtful; see the notes after them.", "structure": {"cell": {"a": 6.944, "b": 7.833, "c": 8.739, "alpha": 111.94, "beta": 98.76, "gamma": 99.8}, "sites": [["Fr", "2i", 0.2925, 0.6402, 0.1888], ["Np", "1a", 0, 0, 0], ["Np", "2i", 0.4041, 0.817, 0.7749], ["Te", "2i", 0.1404, 0.3211, 0.4622], ["O", "2i", 0.0259, 0.7581, 0.7554], ["O", "2i", 0.0417, 0.1704, 0.9092], ["O", "2i", 0.2018, 0.5808, 0.5083], ["O", "2i", 0.319, 0.993, 0.0308], ["O", "2i", 0.3625, 0.2607, 0.3788], ["O", "2i", 0.3749, -0.0076, 0.6953], ["O", "2i", 0.4145, 0.6276, 0.8427]], "relaxed_in": "r²SCAN", "starting_structure": "a guess, made by putting other elements into another crystal's structure, with its cell estimated from like compounds, by learned potentials and a fit to DFT's volumes"}, "values": {"electron_mass_mₑ": 15, "electron_masses_by_direction_mₑ": {"at 7° from [1−1−1]": 6.8, "at 23° from the normal to the bc plane": 18, "at 7° from [01−1]": "over 50"}, "electron_density_of_states_mass_mₑ": 11, "effective_density_of_conduction_states_at_300_K_per_cm3": 9.8e+20, "distance_to_the_next_conduction_band_of_its_spin_eV": 0.0, "hole_mass_mₑ": "over 50", "hole_masses_by_direction_mₑ": {"at 7° from [1−1−1]": "over 50", "at 24° from the normal to the bc plane": "over 50", "at 12° from [01−1]": "over 50"}, "hole_density_of_states_mass_mₑ": 20, "effective_density_of_valence_states_at_300_K_per_cm3": 2.3e+21, "distance_to_the_next_valence_band_of_its_spin_eV": 0.1}, "ground_state": {"method": "r²SCAN", "program": "dft", "energy_above_hull_meV_per_atom": 0, "magnetic_order": "antiferromagnetic"}, "notes_on_the_results": {"notes": ["Electrons: 6.78 mₑ at 7° from [1−1−1], 17.6 at 23° from the normal to the bc plane and 2000 at 7° from [01−1], with a harmonic mean of 14.6. Their density-of-states mass, with all bands and valleys, is 11.5 mₑ. At the edge's own wavevector, the next band of its spin lies 0.09 eV higher. Among the states within 0.1 eV of the edge, that vertical distance falls to zero.", "Holes: 2500 mₑ at 7° from [1−1−1], 9000 at 24° from the normal to the bc plane and 43000 at 12° from [01−1], with a harmonic mean of 5500. Their density-of-states mass, with all bands and valleys, is 20.3 mₑ. At the edge's own wavevector, the next band of its spin lies 0.10 eV lower. Among the states within 0.1 eV of the edge, that vertical distance is no smaller.", "The gap of these bands, 1.11 eV, is well under HSE06's, 3.41, so their edges may be other states than the real ones, or have other shapes.", "The magnetic cell is twice as large as the crystal's primitive cell. That folds the bands, so the next band can be the same one, brought from another wavevector.", "The remaining notes are on the crystal's structure and ground state.", "The ground state's band edges weren't searched for again with spin–orbit coupling, so its gap with that may be too wide."], "on_the_method": {"known_error": "We have no test on magnets or on bands as narrow as its electrons' and holes', whose masses depend strongly on the functional, and whose real carriers often hop as small polarons."}}, "run_times": {"this_property": ["r²SCAN single point with band energies, 9 runs (42 atoms, 48 k-points, spin-polarised): from 2.8 min (bands at 33 k-points) to 18 min (bands at 160 k-points) on 16 vCPUs, summing to 1.8 h.", "BoltzTraP2, band interpolation and Boltzmann transport (42 atoms, 22 bands, 323 irreducible k-points): 10 s on 4 vCPUs (Intel Xeon).", "Together these used 28 vCPU-hours."]}}